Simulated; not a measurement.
{"material": "amorphous In₈₄Si₁₆ oxide", "nominal_atomic_percent": {"In": 32.56, "O": 61.24, "Si": 6.2}, "how_its_cells_were_made": "The learned potential PET-MAD-S 1.6 cooled 6 melts of about 98 atoms (starting temperature 3000 to 3600 K) at 67 to 230 K/ps, with its pressure corrected to DFT's, to 45% of their starting temperature, and then to 300 K in a few ps. VASP, in r²SCAN+rVV10 without spin, then relaxed each glass's atoms and volume at 0 K. Springs kept the hot anions from pairing. So fast a quench leaves more disorder than a real glass has, and the composition may really crystallise or unmix.", "cell": "Number 2 of 6. One cell's values scatter about the glass's.", "atoms_in_the_cell": {"In": 32, "O": 60, "Si": 6}, "structure": {"method": "A learned potential's quench, last relaxed in r²SCAN+rVV10 by our DFT code.", "cubic_cell_side_angstrom": 10.876, "positions_angstrom": {"In": [[4.92, 3.02, 5.28], [5.74, 0.93, 7.52], [2.53, 5.62, 6.09], [5.65, 5.16, 7.33], [6.81, 0.77, 4.04], [4.11, 10.31, 2.7], [8.49, 4.81, 8.97], [2.21, 5.15, 9.14], [5.63, 10.03, 10.66], [0.05, 3.58, 6.61], [10.35, 7.5, 10.36], [5.59, 8.86, 5.7], [2.8, 7.91, 0.43], [4.47, 5.97, 3.38], [1.6, 4.87, 1.4], [2.14, 1.02, 6.28], [1.92, 10.12, 9.0], [9.32, 6.37, 3.21], [7.19, 1.7, 0.43], [1.33, 7.78, 3.2], [3.59, 2.25, 9.18], [10.36, 7.17, 6.73], [6.98, 3.81, 2.59], [10.21, 10.69, 6.29], [1.2, 0.09, 1.19], [0.25, 2.1, 9.53], [5.25, 5.12, 0.03], [4.65, 7.78, 8.61], [7.82, 8.48, 8.11], [9.92, 1.93, 3.68], [9.31, 9.68, 3.09], [4.16, 2.4, 1.63]], "O": [[9.57, 9.07, 1.02], [9.43, 9.27, 9.36], [9.26, 8.89, 6.55], [0.74, 2.89, 2.96], [2.95, 2.27, 4.81], [3.72, 9.31, 9.85], [5.59, 7.69, 3.96], [6.38, 8.44, 9.6], [1.29, 6.3, 10.57], [5.55, 1.19, 9.57], [3.03, 3.98, 2.81], [9.85, 3.28, 8.36], [5.39, 0.54, 1.35], [0.15, 3.66, 0.38], [7.66, 4.57, 6.99], [9.03, 4.41, 2.25], [7.76, 7.35, 2.35], [9.16, 5.99, 5.3], [10.76, 0.21, 2.74], [4.96, 10.54, 4.55], [1.64, 10.01, 5.49], [0.26, 6.23, 2.27], [8.0, 1.85, 2.55], [6.99, 4.65, 4.49], [5.87, 3.22, 0.76], [6.5, 1.8, 5.84], [7.22, 9.68, 3.21], [5.44, 2.48, 3.37], [5.81, 5.49, 1.97], [1.29, 8.37, 7.53], [1.81, 3.22, 8.31], [3.98, 6.59, 10.25], [0.75, 5.56, 7.26], [10.35, 8.14, 4.02], [2.19, 7.47, 5.13], [3.63, 5.94, 7.8], [8.49, 3.28, 10.75], [2.37, 9.24, 2.12], [6.63, 9.99, 7.11], [2.89, 6.59, 2.19], [2.79, 1.01, 2.21], [9.31, 5.69, 10.84], [1.09, 9.04, 10.63], [6.45, 5.19, 9.27], [1.4, 4.33, 4.98], [4.75, 3.18, 7.45], [3.52, 0.62, 7.73], [2.04, 1.07, 10.25], [6.12, 7.25, 7.06], [0.29, 1.69, 5.63], [0.56, 0.44, 7.93], [5.34, 8.69, 1.6], [9.3, 3.43, 5.19], [9.23, 6.78, 8.47], [3.34, 3.85, 10.71], [8.9, 0.3, 4.71], [7.75, 10.71, 10.77], [10.26, 0.59, 10.79], [4.39, 5.1, 5.26], [3.76, 8.77, 6.79]], "Si": [[9.28, 10.17, 10.7], [2.23, 8.71, 6.24], [6.51, 8.28, 2.69], [9.52, 4.25, 0.69], [8.25, 4.62, 5.49], [1.99, 3.24, 3.89]]}}, "density": {"method": "The volume that VASP's r²SCAN+rVV10 gave after the learned potential's quench.", "known_error": "It was 4% from the measured density (root mean square) in 45 oxide glasses and dense films.", "g_per_cm3": 6.2}, "thermal_conductivity": {"method": "Calculated by the harmonic theory of Allen and Feldman, in r²SCAN+rVV10 without spin, by our plane-wave PAW DFT code. That relaxed the cell's atoms again at its volume, to 0.003 eV/Å, and found its force constants by perturbation theory, at 500 eV and Γ. They were interpolated to 4×4×4 wavevectors, with the long-ranged forces of the Born charges. A mode's diffusivity sums its couplings to the others by the heat flux, and we gave that sum's delta function a Gaussian's standard deviation of 1.1 meV, which is four spacings of the lower half of the modes. The modes have Bose–Einstein statistics, and the structure is frozen at every temperature. Anharmonicity, the long free paths of sound waves, any electrons' heat and a film's interfaces are left out.", "known_error": "It usually reads low, and it failed its check on films. For about 55 bulk oxide glasses at room temperature, it gave a median 0.8 of the measured value, and 0.65 to 1.1 for eight in ten. About a quarter of those were measured as diffusivities, which we multiplied by our own heat capacities. For 19 oxide and nitride films the median was 0.8 too, but that range was 0.5 to 1.6, and it predicted the changes between one laboratory's films no better than assuming none. In–Zn and In–Ga–Zn oxides read 0.45 to 0.75, and no oxide of Hf or Zr could be checked. Other temperatures are nearly unchecked, and the cold values can be much lower still, as Si₃N₄'s was at 100 K.", "at_300_k_w_per_m_k": 0.703, "along_x_y_and_z_at_300_k_w_per_m_k": [0.688, 0.726, 0.694], "by_temperature_w_per_m_k": {"100 K": 0.408, "150 K": 0.528, "200 K": 0.61, "250 K": 0.665, "300 K": 0.703, "400 K": 0.748, "500 K": 0.773, "600 K": 0.787}}, "dielectric_response": {"method": "Perturbation theory in r²SCAN+rVV10 by our DFT code, on a shifted 2×2×2 mesh, with the ions' part from the harmonic modes at Γ. One soft mode can dominate that part in a cell.", "known_error": "These weren't themselves checked against measurements. In 356 oxide cells both constants were a median 2% above those of a method in VASP, whose static constant erred by about 25% against measured oxides. That one was 1.6 to 1.8 times too high for five of nine films with much La or Zr, and only 0.4 to 0.6 of the four highest measured constants, those of Nb₂O₅, SrTa₂O₆, LaLuO₃ and a bismuth borate.", "electronic_dielectric_constant": 4.06, "static_dielectric_constant": 13.7, "mean_born_charges_e": {"In": 3.25, "O": -2.05, "Si": 3.23}}, "notes_on_the_results": {"remarks": ["1 of the 6 melts showed Bragg peaks at first, and ended amorphous only when cooled again, faster."]}, "run_times": ["r²SCAN+rVV10 relaxation, perturbation theory with a field and Allen–Feldman sums in our DFT code (98 atoms): 606 s on 16 vCPUs (AMD EPYC)."]}